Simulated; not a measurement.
{"what": "The passage of one Mg atom through monolayer 1T-HfS₂ with two S vacancies, one in each face and as close as they can be.", "series": ["Metals through monolayer 1T-HfS₂ with two S vacancies, one in each face and as close as they can be (the metal changes)", "Mg through openings in monolayer 1T-HfS₂ (the opening changes)", "Mg through sheets with two chalcogen vacancies, one in each face and as close as they can be (the sheet changes)"], "method": "Plane-wave PAW DFT in our DFT code, with a smooth cutoff about 330 eV, Gaussian smearing of 0.01 eV, a dipole correction and a search for lower electronic states at each minimum and top. Structures, and every value that names no other method, are from r²SCAN+rVV10 on Γ alone, at its own lattice constant. The values of HSE06+rVV10, rev-vdW-DF2, RPBE are single points at those structures, and not their own minima or saddles. HSE06's rVV10 has our DFT code's own fitted damping. RPBE has no dispersion. Each value under energies includes the change that r²SCAN+rVV10 gave on a Γ-centred 3×3 k-mesh. The periodic cell is neutral, with one guest, and the sheet free-standing, with no substrate, metal film or field. Energies are static, with no zero-point or thermal terms, and with collinear spin and no spin–orbit coupling.", "search": "The learned potential PET-MAD-S 1.6 proposed the structures: it dropped the atom on up to ten spots of each face (or of one, where they're alike) and put it at 16 random places in the sheet, all within 3.4 Å of the defect's middle, and relaxed 13 ways through, of which 3 had their minima relaxed in DFT. The minima and tops given here were then relaxed in r²SCAN+rVV10, with every atom free and the cell fixed, the tops by a climbing elastic band. The atom was also dropped into the widest channel in r²SCAN+rVV10 itself. The path is the lowest over all those hops, which may be joined through copies by symmetry. Hops that looked far lower than the highest weren't climbed. No path was tried on which the atom stays behind in place of one of the sheet's, so a lower route may exist. The landings and the path were chosen on the coarser k-mesh. In choosing the deepest minimum, two more within 0.15 eV of the lowest were also compared on the finer one.", "lab_check": "The barriers are unchecked, as we found no measured one for a metal's passage through a known opening. Against related measurements, mostly on supported sheets or bulk crystals, r²SCAN+rVV10 missed two of our marks. Taking a top under the free atom's energy plus 0.3 eV as passable, it gave 4 of 5 reported outcomes (3 of them inferred with DFT's help), but not the only one that was blocked, Au at bilayer silica. For K on graphene it gave a binding 46% (0.46 eV) stronger, and a height just over 7% lower, than those on graphite, against marks of 25% and 7%. It met our marks on 6 bond lengths in graphene's holes (1.2% off on average; 4 are EXAFS fits of N-doped carbon powders) and on adatoms' sites and magnetism (5 of 6 right, but not Co's site).", "known_errors": "The search can miss a lower path or minimum. A second one, with other random starts and twice the effort, moved 5 of 58 random cases' barriers by over 0.1 eV: one down by 0.4 eV (53%), and four up by 8 to 14%. Another learned potential led DFT to a barrier over 0.1 eV lower in 2 of 27 (by 4 to 5%), and to such a deeper minimum in 1 of 28 (by 7% of its binding). Cells about twice as large moved 10 barriers by 0.05 eV on average (1.5% of their mean, but 45% of the smallest), and their binding energies by up to 7%, though the cases that depend most on the k-mesh weren't among them. In 4 cases VASP, on the same structures, differed by up to 0.02 eV in the barrier (at most 8%) and up to 0.13 eV in the binding energy (29% of that one).", "definitions": "A minimum counts if the guest has pulled none of the sheet's atoms from its place and lies within 4.2 Å of the defect's axis, or else only where no other was found. A landing is the lowest such one that an atom dropped from that side relaxed into, which can lie within the sheet, or at which the proposed paths stopped at over 1.9 Å from the middle on that side, if the way from there has the same top. A barrier is the path's top over that landing, so it leaves out the energy to get away again afterwards. The binding energy is the free atom's and the empty sheet's, less that of the deepest minimum that counts, which needn't lie on the path. A height is over the sheet's middle plane, as that lies about the atom. The solid metal is hcp Mg.", "empty_sheet": {"cell": "Hf16S30", "unstrained_lattice_constant_A": 3.633, "faces_are_alike": true, "widest_straight_channel_radius_to_the_nuclei_A": 2.2, "cell_moment_muB": {"r²SCAN+rVV10": 2.0, "HSE06+rVV10": 2.0, "rev-vdW-DF2": 2.0, "RPBE": 2.0}, "about_the_moments": "On the finer k-mesh r²SCAN+rVV10 gives the cell 1.78 μB, so these moments, and the splitting of any levels, come partly from the coarser one.", "highest_filled_and_lowest_empty_level_from_the_upper_vacuum_eV": {"r²SCAN+rVV10": [-5.05, -4.95], "HSE06+rVV10": [-5.07, -4.81]}, "about": "This is the lowest form that was found from starts near the plain cut. One whose atoms have hopped to other sites could be lower.", "largest_move_as_the_opening_relaxed_A": 0.38}, "free_atom_moment_muB": {"r²SCAN+rVV10": 0.0, "HSE06+rVV10": 0.0, "rev-vdW-DF2": 0.0, "RPBE": 0.0}, "energies": {"barrier_from_above_eV": {"r²SCAN+rVV10": 2.08, "HSE06+rVV10": 2.1, "rev-vdW-DF2": 1.73, "RPBE": 2.07}, "binding_energy_eV": {"r²SCAN+rVV10": 1.69, "HSE06+rVV10": 1.63, "rev-vdW-DF2": 1.38, "RPBE": 1.08}, "top_over_the_free_atom_eV": {"r²SCAN+rVV10": 0.39, "HSE06+rVV10": 0.46, "rev-vdW-DF2": 0.34, "RPBE": 0.99}, "deepest_minimum_over_the_solid_metal_eV": {"r²SCAN+rVV10": 0.12}, "top_over_the_solid_metal_eV": {"r²SCAN+rVV10": 2.2}, "deepest_minimum_over_an_adatom_on_the_perfect_sheet_eV": {"r²SCAN+rVV10": -0.21, "HSE06+rVV10": -0.45, "rev-vdW-DF2": -0.11, "RPBE": -0.13}, "top_over_an_adatom_on_the_perfect_sheet_eV": {"r²SCAN+rVV10": 1.87, "HSE06+rVV10": 1.65, "rev-vdW-DF2": 1.62, "RPBE": 1.94}}, "agreement": {"barrier_from_above": "The 4 functionals span 0.37 eV (18% of r²SCAN+rVV10's value), and agree on the sign.", "binding_energy": "The 4 functionals span 0.61 eV (36% of r²SCAN+rVV10's value), and agree on the sign.", "top_over_the_free_atom": "The 4 functionals span 0.65 eV (167% of r²SCAN+rVV10's value), and agree on the sign."}, "rates": {"about": "log₁₀ of the passages a second of an atom at the upper landing, by Arrhenius's law with an assumed, and not calculated, attempt frequency of 10¹³ per second. It leaves out getting away on the far side, and the atom's leaving by easier ways.", "at_100_C": {"r²SCAN+rVV10": -15.1, "HSE06+rVV10": -15.4, "rev-vdW-DF2": -10.4, "RPBE": -15.0, "spread_in_decades": 5.0}, "at_400_C": {"r²SCAN+rVV10": -2.6, "HSE06+rVV10": -2.7, "rev-vdW-DF2": 0.0, "RPBE": -2.5, "spread_in_decades": 2.8}}, "landing_from_above": {"height_A": 2.06, "nearest_neighbours_A": {"S": [2.53, 2.53], "Hf": [3.01, 3.01]}, "guest_hirshfeld_moment_muB": 0.1, "guest_bader_charge_e": 0.91, "largest_move_of_a_sheet_atom_A": 0.21, "cell_moment_muB": {"r²SCAN+rVV10": 0.0, "HSE06+rVV10": 0.0, "rev-vdW-DF2": 0.0, "RPBE": 0.0}, "highest_filled_and_lowest_empty_level_from_the_upper_vacuum_eV": {"r²SCAN+rVV10": [-4.66, -4.54], "HSE06+rVV10": [-4.7, -4.4]}}, "top_of_the_path": {"height_A": -0.0, "nearest_neighbours_A": {"Hf": [2.67, 2.7]}, "guest_hirshfeld_moment_muB": 0.0, "guest_bader_charge_e": 1.23, "largest_move_of_a_sheet_atom_A": 0.65, "cell_moment_muB": {"r²SCAN+rVV10": 0.0, "HSE06+rVV10": 0.0, "rev-vdW-DF2": 0.0, "RPBE": 0.0}, "about_the_moments": "On the finer k-mesh r²SCAN+rVV10 gives the cell 0.22 μB, so these moments, and the splitting of any levels, come partly from the coarser one.", "highest_filled_and_lowest_empty_level_from_the_upper_vacuum_eV": {"r²SCAN+rVV10": [-5.16, -4.97], "HSE06+rVV10": [-5.23, -4.84]}, "energy_of_bending_the_sheet_alone_eV": 0.91}, "path": {"about": "From above to below, in r²SCAN+rVV10, without the finer mesh. Energies count from the landing from above, and the images' include the smearing's entropy.", "steps": [{"minimum_eV": 0.0, "height_A": 2.06, "nearest_neighbours_A": {"S": [2.53, 2.53], "Hf": [3.01, 3.01]}}, {"hop": "climbed", "top_eV": 2.17, "images_height_A": [2.06, 1.71, 0.85, -0.0, -1.07, -1.94, -2.2, -2.19, -2.06], "images_eV": [0.0, 0.22, 1.49, 2.17, 1.13, 0.04, 0.28, 0.28, 0.0], "images_cell_moment_muB": [0.0, 0.0, 0.0, 0.0, 0.0, 0.0, 0.0, 0.0, 0.0], "its_dips_relaxed": [{"minimum_eV": 0.0, "height_A": -2.06, "nearest_neighbours_A": {"S": [2.52, 2.53], "Hf": [3.01, 3.01]}}]}, {"minimum_eV": 0.0, "height_A": -2.06, "nearest_neighbours_A": {"S": [2.53, 2.53], "Hf": [3.01, 3.01]}}], "crosses_this_far_from_the_axis_A": 0.1}, "structures": {"about": "Cartesian positions in Å, from r²SCAN+rVV10, of the guest and of 24 of the sheet's atoms about its way.", "cell": [[14.533, 0.0, 0.0], [-7.267, 12.586, 0.0], [0.0, 0.0, 17.0]], "empty": ["Hf -1.06 1.83 0.00", "Hf -2.77 4.80 0.00", "S -0.89 3.70 1.48", "S -2.76 2.62 -1.48", "Hf 2.77 -4.80 0.00", "Hf 1.06 -1.83 0.00", "S 2.75 -2.62 1.48", "S 0.89 -3.70 -1.48", "Hf 2.98 1.72 -0.24", "S 4.49 0.56 1.36", "S 2.60 -0.50 -1.38", "Hf 0.92 4.74 -0.04", "S 2.73 3.61 1.36", "S 0.87 2.50 -1.38", "Hf 4.57 -1.57 -0.05", "S 4.68 2.70 -1.57", "S -4.68 -2.70 1.57", "Hf -4.57 1.57 0.05", "S -2.60 0.50 1.38", "S -4.49 -0.56 -1.36", "Hf -0.92 -4.74 0.05", "Hf -2.97 -1.72 0.24", "S -0.87 -2.50 1.38", "S -2.73 -3.61 -1.36"], "landing_from_above": ["Mg -0.23 -0.13 2.03", "Hf -0.99 1.81 -0.15", "Hf -2.76 4.78 -0.04", "S -0.88 3.64 1.42", "S -2.80 2.61 -1.51", "Hf 2.76 -4.78 -0.04", "Hf 1.08 -1.76 -0.14", "S 2.72 -2.59 1.42", "S 0.86 -3.73 -1.51", "Hf 2.83 1.63 -0.12", "S 4.47 0.52 1.42", "S 2.69 -0.50 -1.47", "Hf 0.92 4.76 -0.05", "S 2.68 3.61 1.42", "S 0.92 2.59 -1.47", "Hf 4.58 -1.59 -0.05", "S 4.58 2.64 -1.45", "S -4.61 -2.66 1.57", "Hf -4.59 1.60 0.04", "S -2.59 0.55 1.43", "S -4.47 -0.54 -1.36", "Hf -0.91 -4.78 0.04", "Hf -2.92 -1.69 0.21", "S -0.82 -2.51 1.43", "S -2.70 -3.60 -1.36"], "top_of_the_path": ["Mg -0.06 0.07 0.00", "Hf -1.38 2.40 0.01", "Hf -2.83 4.90 0.00", "S -0.94 4.02 1.70", "S -3.00 2.83 -1.69", "Hf 2.87 -4.97 0.00", "Hf 1.30 -2.25 0.00", "S 2.94 -2.81 1.59", "S 0.97 -3.95 -1.60", "Hf 2.99 1.71 -0.08", "S 4.53 0.53 1.44", "S 2.52 -0.50 -1.19", "Hf 0.91 4.79 0.16", "S 2.75 3.63 1.47", "S 0.78 2.45 -1.13", "Hf 4.60 -1.62 0.05", "S 4.62 2.68 -1.49", "S -4.63 -2.66 1.49", "Hf -4.60 1.61 -0.16", "S -2.51 0.54 1.14", "S -4.51 -0.56 -1.47", "Hf -0.90 -4.80 -0.05", "Hf -2.98 -1.74 0.09", "S -0.83 -2.44 1.19", "S -2.73 -3.66 -1.44"]}, "run_times": ["relaxation with r²SCAN+rVV10 in our DFT code (3 atoms): 8 s on 8 vCPUs (AMD EPYC).", "starting structures, relaxed by the learned potential PET-MAD-S 1.6 (46 atoms): 45 s on 4 vCPUs (AMD EPYC).", "r²SCAN+rVV10 relaxations in our DFT code, with searches for lower electronic states, 22 runs (46 to 47 atoms): 133 to 911 s each on 16 vCPUs (AMD EPYC).", "a search for resting places and paths, by the learned potential PET-MAD-S 1.6 (47 atoms): 440 s on 8 vCPUs (AMD EPYC).", "r²SCAN+rVV10 climbing elastic band in our DFT code, with a search for lower electronic states at its top, 3 runs (47 atoms): 819 to 1,151 s each on 16 vCPUs (AMD EPYC).", "single points in our DFT code, with searches for lower electronic states, by r²SCAN+rVV10, rev-vdW-DF2, RPBE, 6 runs (1 to 47 atoms): 33 to 981 s each on 16 vCPUs (AMD EPYC, AMD EPYC 9755, Intel Xeon).", "HSE06+rVV10 single point in our DFT code, started from r²SCAN+rVV10's, with searches for lower electronic states, 2 runs (47 atoms): 33 to 43 s each on one H100.", "single points in our DFT code, with searches for lower electronic states, by r²SCAN+rVV10 (46 atoms): 52 s on 16 vCPUs (AMD EPYC).", "HSE06+rVV10 single point in our DFT code, started from r²SCAN+rVV10's, with searches for lower electronic states, 2 runs (1 to 46 atoms): 12 to 52 s each on one H200.", "r²SCAN+rVV10 relaxation of the solid metal in our DFT code (2 atoms): 10 s on 8 vCPUs (Intel Xeon)."]}